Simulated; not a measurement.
{"formula": "InSbS3", "space_group": "Pnma", "property": "core-level shift in X-ray photoemission", "of": {"line": "Sb 3d", "reference": "antimony, in space group 166"}, "method": {"name": "r²SCAN without spin–orbit coupling, with a core electron taken out of one atom in a supercell of 60 atoms, and the valence electrons relaxed (ΔSCF). Our own script subtracts the reference crystal's result", "program": "VASP 6.6.1, with our DFT code and pydefect 0.10.1 for a charged supercell's images", "known_error": "In our tests on 31 lines of mostly covalent crystals with a gap and no oxygen or halogen, it missed the measured shifts by 0.3 eV on average, usually too high, and by about 0.9 in diamond, AlN and ZnS, while in ionic oxides most shifts were about 1 eV too high."}, "notes": ["The hole leaves the supercell charged. The screening part includes a correction of +0.21 eV for its periodic images, with the electrons' permittivity of 7.5 to 9.2 that our DFT code gives in r²SCAN.", "Counted from the valence band's top, as the known error's measurements of such crystals are too, a shift tells as much of that top as of the atom's charge. Counted from the Fermi level, as most spectra are, the line would lie higher by up to that top's real distance from the conduction band. The top is r²SCAN's, whose error differs between kinds of state, so a small shift between two crystals with unlike tops may be the functional's.", "A positive shift is a higher binding energy than the reference's. The initial-state part is from the level's depth in the ground state, and the screening part is positive where the hole is screened less well than in the reference. Satellites, vibrations and surfaces are left out.", "The level's depth is from the crystal's own cell, and the screening part from two runs of the supercell with the same settings, with the hole and without. There the hole's atom is a species of its own, and the others may have softer PAW files.", "The reference was calculated at its measured structure.", "The remaining notes are on the crystal's structure and ground state.", "The gap in r²SCAN+rVV10 is typically 20 to 30% too narrow, by our tests."], "caution": "The crystal's structure or ground state is in some doubt; see the notes after the results.", "structure": {"cell": {"a": 9.325, "b": 3.824, "c": 13.277}, "sites": [["In", "4c", 0.1526, 0.25, 0.0438], ["Sb", "4c", 0.0268, 0.25, 0.6505], ["S", "4c", 0.001, 0.25, 0.8833], ["S", "4c", 0.1587, 0.25, 0.484], ["S", "4c", 0.3094, 0.25, 0.2082]], "relaxed_in": "r²SCAN+rVV10", "starting_structure": "a calculated one from the Materials Project"}, "values": {"binding_energy_from_the_valence_band_top_eV": 528.55, "binding_energy_shift_eV": 0.35, "initial_state_part_eV": -0.5, "screening_part_eV": 0.86, "counted_from": "the valence band's top", "reference_counted_from": "the Fermi level"}, "ground_state": {"method": "r²SCAN+rVV10", "program": "our DFT code", "energy_above_hull_meV_per_atom": 0, "magnetic_order": "none"}, "notes_on_the_results": {"notes": ["The remaining notes are on the crystal's structure and ground state.", "Learned potentials relaxed some other structures of this formula and put them higher, and DFT didn't calculate them, so one may still be lower."]}, "run_times": {"this_property": ["Our DFT code, r²SCAN DFPT permittivity and Born charges with their ground state (20 atoms, 48 k-points, further k-points of its own for the field's response): 34 s on 16 vCPUs (AMD EPYC).", "pydefect, image-charge correction: 2 s on 4 vCPUs (Intel Xeon).", "Its runs, timed or not, include those on its reference."]}}